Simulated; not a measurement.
{"formula": "Cs2LiVCl6", "space_group": "P-3m1", "property": "magnetic ground state among collinear orders", "method": {"name": "r²SCAN+U+rVV10 (U = 1 eV on V)", "program": "dft", "known_error": "On oxides and halides with a U in our tests, it told rightly whether a magnet has a net moment or is an antiferromagnet in 158 of 184, missed measured ordered moments by 0.3 μB on average, and gave an order to 10 of 11 that really have none. Its competing phases and elements may have used any of our builds. Put on one zero, their energies agreed within 0.13 meV per atom in nine of ten, but about one magnetic run in fifty ended in another state."}, "notes": ["The moments are spins alone, and a site's is that within a sphere whose radius is about 0.4 of its atom's shortest bond.", "In our tests on five chlorides and bromides, the gap in r²SCAN with a U was up to 1.5 eV too narrow."], "caution": "Some of these results are doubtful; see the notes after them.", "values": {"magnetic_order": "antiferromagnetic", "kind_of_order_is_decided_in_this_method": true, "net_moment_μB_per_formula_unit": 0.0, "site_moments_μB": {"V": [1.74, -1.74]}, "list_of_orders": [{"order": "the ground state's order (spins opposed in all of the V–V pairs at 6.00 Å and 2/3 at 7.13 Å)", "energy_meV_per_magnetic_atom": -0.9}, {"order": "spins opposed in all of the V–V pairs at 6.00 Å and none at 7.13 Å", "energy_meV_per_magnetic_atom": -0.9}, {"order": "spins opposed in none of the V–V pairs at 6.00 Å and 2/3 at 7.13 Å", "energy_meV_per_magnetic_atom": 0.0}, {"order": "parallel spins", "energy_meV_per_magnetic_atom": 0}]}, "structure": {"cell": {"a": 7.132, "c": 5.997}, "sites": [["Cs", "2d", "1/3", "2/3", 0.2432], ["Li", "1a", 0, 0, 0], ["V", "1b", 0, 0, 0.5], ["Cl", "6i", 0.157, 0.843, 0.7346]], "relaxed_in": "r²SCAN+U+rVV10 (U = 1 eV on V)", "starting_structure": "a calculated one, made by putting other elements into a structure from the Materials Project or the Crystallography Open Database and relaxing it with the learned potential PET-OMat"}, "ground_state": {"method": "r²SCAN+U+rVV10", "program": "dft", "energy_above_hull_meV_per_atom": 0}, "notes_on_the_results": {"notes": ["By their coarse meshes of k-points, the list's energies can be several meV off.", "The lowest orders that were compared lie within 1 meV per magnetic atom of each other, so in this method the crystal would order only below about 10 K, if at all, unless other pairs of spins couple more strongly.", "Spins are opposed in all of the V–V pairs at 6.00 Å and in all at 7.12 Å. The spins form alternating (011) layers, 4.3 Å apart.", "This is the lowest state found from five collinear starts. The list's distances and energies, per V, are from rougher runs with fewer k-points, on the structure relaxed from parallel spins. With the full k-points, and relaxed only where that promised a gain, this state lies 0.9 meV per V below parallel spins. Relaxing this order promised next to no gain, so its structure is the one to which the parallel start relaxed. The list leaves out the state without moments, which lies at +1867.", "The electrons with a U may settle in several states, and this is the lowest that a search found in this cell. The orbitals with a U have less symmetry than the starting structure, and the atoms were free to follow. A run that starts from free atoms' orbitals, with high parallel spins, ends instead in a metal. That lies 38 meV per atom above the lowest state that a search of the orbitals finds, with both on a starting guess that a learned potential had relaxed and DFT hadn't."]}}